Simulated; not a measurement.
{"formula": "BeO", "space_group": "P6_3mc", "property": "the optical frequencies, with the atoms that move in each", "method": {"name": "lattice dynamics at Γ, starting from the crystal as relaxed in r²SCAN+rVV10", "program": "our DFT code", "run_in": "r²SCAN+rVV10", "as_run": ["Our DFT code calculated the vibrations at Γ from displacements in r²SCAN+rVV10, for the relaxed crystal."], "in_general": "The harmonic frequencies at the zone centre of the primitive cell are calculated in the ground state's own method and magnetic order, for a metal or an insulator. They leave out the longitudinal shift, anharmonicity and the rest of the zone, so they can't show that a crystal is stable. Against 15 or more crystals' measurements, r²SCAN's and HSE06's highest frequency was typically 2 or 3% off, more if soft. Our DFT code gives the force constants, or VASP the forces on displaced atoms, from which our own scripts take them. The scripts impose the crystal's symmetry and the acoustic sum rule, and find the modes."}, "notes": ["Our DFT code calculated the vibrations at Γ from displacements in r²SCAN+rVV10, for the relaxed crystal."], "structure": {"cell": {"a": 2.687, "c": 4.364}, "sites": [["Be", "2b", "1/3", "2/3", 0], ["O", "2b", "1/3", "2/3", 0.3776]], "relaxed_in": "r²SCAN+rVV10", "starting_structure": "a measured one from the Crystallography Open Database"}, "values": {"lowest_optical_vibration_at_Γ_in_cm⁻¹": 339, "highest_vibration_at_Γ_without_the_longitudinal_shift_in_cm⁻¹": 900}, "notes_on_the_results": {"notes": ["Optical vibrations at Γ in cm⁻¹, each with the element that has the largest share of its kinetic energy: 339 (×2, 67% O), 702 (×2, 67% Be), 702 (64% Be), 727 (94% O), 742 (×2, 64% Be), 900 (94% Be). In a polar crystal these are the transverse frequencies.", "Each element's frequency in cm⁻¹, if one of its atoms moved in every primitive cell, all in step, with the other atoms held, as a root mean square over sites and directions: Be 652 and O 516. That leaves out the forces between an atom and its own copies, the nearest 2.7 Å away, so an atom that moved alone could be far faster. The root mean square of all the frequencies at Γ, with the three acoustic ones as zero, is 588 cm⁻¹."]}, "run_times": {"this_calculation": ["Our DFT code, r²SCAN+rVV10 finite-difference Γ-point phonons with their ground state (4 atoms, 486 k-points): 33 s on 4 vCPUs (Intel Xeon)."]}}